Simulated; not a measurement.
{"formula": "NiRh3Ga4", "space_group": "Fmmm", "property": "electric field gradients and quadrupole couplings", "method": {"name": "r²SCAN", "program": "our DFT code", "known_error": "In our tests on 74 crystals, 83 quadrupole couplings of various elements lay typically 10% from the measured ones, and within 25% four times in five, though small ones can be far off."}, "notes": ["The gradients are for atoms at rest. Vzz is the tensor's principal value of largest size. A coupling is the size of eQVzz/h, for the isotope's tabulated quadrupole moment Q (Stone, IAEA, INDC(NDS)-0833, 2021). A site's number counts its element's sites in the structure's order.", "The gradient at Ni is less sure than the known error says. In our repeats of gradients over 0.3 × 10²¹ V/m² that passed our other checks, our DFT code's and VASP's sizes differed by over a quarter at 17 of 48 sites of Ni and 12 of 44 of Ir, against 4% of all others."], "caution": "Some of these results are doubtful; see the notes after them.", "values": {"sites": {"Ni": {"Vzz_1e21_V_per_m2": -1.37, "asymmetry": 0.96, "isotope": "61Ni", "quadrupole_coupling_size_MHz": 5.36, "highest_NQR_line_MHz": 3.07}, "Rh1": {"Vzz_1e21_V_per_m2": 2.82, "asymmetry": 0.83}, "Rh2": {"Vzz_1e21_V_per_m2": 3.36, "asymmetry": 0.68}, "Ga": {"Vzz_1e21_V_per_m2": -2.03, "asymmetry": 0.04, "Vzz_axis": "at 45° to its shortest bond (to Rh)", "isotope": "69Ga", "quadrupole_coupling_size_MHz": 8.39, "highest_NQR_line_MHz": 4.19}}}, "structure": {"cell": {"a": 5.786, "b": 6.376, "c": 11.476}, "sites": [["Ni", "4a", 0, 0, 0], ["Rh", "4b", 0, 0, 0.5], ["Rh", "8i", 0, 0, 0.2462], ["Ga", "16j", 0.25, 0.25, 0.1231]], "relaxed_in": "r²SCAN", "starting_structure": "a calculated one from the Alexandria database"}, "ground_state": {"method": "r²SCAN", "program": "our DFT code", "energy_above_hull_meV_per_atom": 44, "magnetic_order": "none"}, "notes_on_the_results": {"notes": ["Among the atoms of Ga, Vzz lies along 2 different directions.", "By Löwdin's projections, Ga's p orbital along the axis of Vzz holds 0.77 electrons, and the two across it 0.73 each on average. These counts move charge from anions to cations, so they compare only between sites with like neighbours, and to about 0.03 electron. In our tests an imbalance of under 0.2 electron followed the gradient poorly.", "At Ni, Rh1 and Rh2, a coarser mesh of k-points may change the gradient by up to a quarter, or by 0.04 × 10²¹ V/m² where it is small.", "Where the asymmetry is near 1, Vzz's sign and axis say little."]}, "run_times": {"this_property": ["Our DFT code, r²SCAN single point with electric field gradients, 2 runs (8 atoms): 21 s (1,728 k-points) and 33 s (4,000 k-points) on 16 vCPUs.", "Our DFT code, r²SCAN single point (8 atoms, 864 k-points): 40 s on 4 vCPUs (AMD EPYC).", "Together these used 17 vCPU-minutes."]}}